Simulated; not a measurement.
{"formula": "InGaSiF6", "space_group": "P3m1", "property": "orbital make-up of the electronic states", "method": {"name": "r²SCAN, with Löwdin's projections of the states", "program": "our DFT code", "known_error": "In our tests on 61 crystals, our DFT code and VASP agreed within 0.05 eV on a centre and 1 point on a share nine times in ten, but another choice of orbitals often changes a share by 10 to 60% of itself, and typically moves a centre by 0.1 eV, or by 0.3 for an early metal's d and 0.7 for a metal's p."}, "notes": ["Our DFT code projects the states on free atoms' orbitals, made orthogonal by Löwdin's method, and our own script averages over energy, so counts and shares are approximate.", "A shell's centre is the mean energy of the middle 80% of its filled states, over all its element's atoms, and its marks are the means around their 10% and 90% points. Its count includes its share of the bonds, so a formally empty shell has one too.", "What a shell has below the lowest energy that is counted, as in the 2s bands of N, O and F, is left out, so its count can be short.", "Energies are from the valence-band top, and states are counted down to −12 eV, or −17 for In 5s and Ga 4s. A shell may have gaps between its marks, so its centre is a mean and needn't be a level. Weight in a distant band can pull a mark far out, and the centre too.", "The shares of the highest filled and the lowest empty state are means over any states that are degenerate with them. Those within 0.3 eV can differ, since a flatter band nearby can outweigh that state.", "The rest of the states lies in shells that aren't named, such as most elements' outer s, or in no orbital, as between the atoms.", "These states are calculated without spin–orbit coupling, which would split In 5p.", "The remaining notes are on the crystal's structure and ground state.", "The gap of a halide in r²SCAN is typically 25 to 35% too narrow, by our tests."], "values": {"filled_shells": {"In 5s": {"electrons_per_atom": 1.9, "centre_eV": -0.52, "lower_mark_eV": -4.4, "upper_mark_eV": -0.1}, "In 5p": {"electrons_per_atom": 0.4, "centre_eV": -4.23, "lower_mark_eV": -6.6, "upper_mark_eV": -1.1}, "Ga 4s": {"electrons_per_atom": 1.8, "centre_eV": -1.6, "lower_mark_eV": -5.6, "upper_mark_eV": -0.3}, "Ga 4p": {"electrons_per_atom": 0.5, "centre_eV": -3.75, "lower_mark_eV": -5.8, "upper_mark_eV": -0.5}, "Si 3p": {"electrons_per_atom": 0.7, "centre_eV": -6.3, "lower_mark_eV": -6.5, "upper_mark_eV": -5.3}, "F 2p": {"electrons_per_atom": 5.6, "centre_eV": -4.21, "lower_mark_eV": -6.6, "upper_mark_eV": -2.5}}, "shares_within_0.3_eV_of_the_valence_band_top_percent": {"In 5s": 72, "F 2p": 15, "Ga 4s": 9, "Ga 4p": 1, "In 5p": 1, "the rest": 1}, "shares_within_0.3_eV_of_the_conduction_band_bottom_percent": {"Ga 4p": 45, "In 5p": 37, "F 2p": 6, "Ga 4s": 1, "In 5s": 1, "Si 3p": 1, "the rest": 8}, "shares_of_the_highest_filled_state_percent": {"In 5s": 72, "F 2p": 22, "Ga 4p": 2, "Si 3p": 1, "the rest": 2}, "shares_of_the_lowest_empty_state_percent": {"In 5p": 43, "Ga 4p": 41, "F 2p": 3, "the rest": 13}}, "structure": {"cell": {"a": 5.654, "c": 5.002}, "sites": [["In", "1a", 0, 0, 0], ["Ga", "1b", "1/3", "2/3", 0.4534], ["Si", "1c", "2/3", "1/3", 0.5932], ["F", "3d", 0.5236, 0.4764, 0.7876], ["F", "3d", 0.8091, 0.1909, 0.401]], "relaxed_in": "r²SCAN", "starting_structure": "a calculated one from the Alexandria database"}, "ground_state": {"method": "r²SCAN", "program": "our DFT code", "energy_above_hull_meV_per_atom": 71, "magnetic_order": "none"}, "run_times": {"this_property": ["Our DFT code, r²SCAN single point with density of states (9 atoms, 5×5×5 k-mesh, 1,584-point k-mesh for the density of states): 16 s on 16 vCPUs (AMD EPYC)."]}}